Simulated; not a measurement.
{"formula": "Nb3SIBr3Cl3", "space_group": "P3m1", "property": "refractive index and optical absorption", "method": {"name": "r²SCAN+rVV10 by independent particles, moved to HSE06's gap, without excitons, local fields, phonons or spin–orbit coupling", "program": "dft", "known_error": "In our tests on 54 crystals with direct gaps over 1.2 eV, it missed the refractive index measured below the gap by 3% on average, while Abbe numbers were about a quarter too high, and absorption near the edge was often only half the measured."}, "notes": ["Local fields would lower the index and the absorption most for light polarised perpendicular to its layers. In our tests on four layered semiconductors, that index less the one within the layers was 0.2 to 0.6 too high, so a large birefringence may be half the real one, and a small one many times too small or of the wrong sign. If p, d or f levels of I form a band edge, spin–orbit coupling mixes them, which can brighten a weak or forbidden transition, though not one that parity forbids, and can shrink the spread between polarisations.", "The onsets share the error of HSE06's gap. We have no test on such crystals, and in our tests on other compounds of early transition metals HSE06 was usually wider than the measured gap, mostly an edge of absorption, by 0.4 to 1.0 eV."], "caution": "The crystal's structure or ground state is in some doubt; see the notes after the results.", "values": {"refractive_index_at_long_wavelengths": 2.59, "electronic_permittivity": 6.72, "refractive_index_at_589_nm": 2.45, "refractive_index_at_589_nm_by_polarisation": {"across c": 2.38, "along c": 2.62}, "birefringence_at_long_wavelengths": 0.397, "birefringence_at_589_nm": 0.237, "abbe_number": null, "onset_of_direct_absorption_at_1_per_μm_eV": 1.68, "onset_above_band_gap_eV": 0.0, "onset_of_direct_absorption_at_10_per_μm_eV": 1.88, "direct_absorption_at_589_nm_per_μm": 6.5, "efficiency_of_an_ideal_solar_cell_0.5_μm_thick_by_direct_absorption_percent": 28.0}, "structure": {"cell": {"a": 7.111, "c": 6.285}, "sites": [["Nb", "3d", 0.133, 0.867, 0], ["S", "1a", 0, 0, 0.2793], ["I", "1b", "1/3", "2/3", 0.738], ["Br", "3d", 0.5026, 0.4974, 0.2249], ["Cl", "3d", 0.8373, 0.1627, 0.7525]], "relaxed_in": "r²SCAN+rVV10", "starting_structure": "a calculated one from the Open Quantum Materials Database"}, "ground_state": {"method": "r²SCAN+rVV10", "program": "dft", "energy_above_hull_meV_per_atom": 0, "magnetic_order": "none"}, "notes_on_the_results": {"notes": ["Every transition is moved up by 0.68 eV, which makes the least direct gap 1.68 eV, as in HSE06. That is also its band gap.", "The transition across r²SCAN+rVV10's least direct gap, at M, is weak: its Kane energy 2|p|²/m is 0.08 eV, as a mean over polarisations (0.11 across c and 0.00 along c). The first transition at that point whose mean Kane energy is 1 eV or more lies 2.13 eV higher.", "Some polarisation reaches 1 per μm at 1.68 eV, and each has done so by 2.24 eV. But they don't all reach it at once until 2.52 eV. By axis, it is first reached at 1.68 eV across c and 2.24 eV along c.", "Up to 9 eV, the mean ε₂, smoothed by 0.1 eV, has 6 peaks, of which the lowest in energy and the most prominent are 3.1 at 1.9 eV, 8.3 at 3.9 eV, 6.1 at 5.5 eV and 6.9 at 6.7 eV.", "Light of 589 nm lies above the direct gap, so the index there is the real part of a complex one, which we haven't tested and which can change fast with the wavelength. The mean index doesn't rise from 656 nm to 486, where it is 3.00 and 2.94, so it has no Abbe number.", "Sunlight (AM1.5G) offers 22.9 mA/cm² above the band gap of 1.68 eV, of which a film 500 nm thick on a mirror, with no reflection at its front, absorbs 22.0. With only the radiative loss of a perfect absorber with that gap, a film's efficiency would be 28.0%.", "The remaining notes are on the crystal's structure and ground state.", "At its size, the gap in r²SCAN+rVV10 is typically 20 to 40% too narrow, by our tests, and can be under half the real one."]}, "run_times": {"this_property": ["HSE06 single point with band energies (11 atoms, 80 k-points, bands at 4 k-points): 61 s on 16 vCPUs (AMD EPYC).", "r²SCAN+rVV10 single point with independent-particle optics (11 atoms, 80 k-points, 118 bands, k·p interpolation between the k-points): 42 s on 4 vCPUs (AMD EPYC).", "r²SCAN+rVV10 single point with independent-particle optics (11 atoms, 80 k-points, 1 k-point for the optics, 32 empty bands): 28 s on 4 vCPUs (AMD EPYC).", "Together these used 21 vCPU-minutes."]}}